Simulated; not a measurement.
{"formula": "Cu2ZnSnSeS3", "space_group": "P1", "property": "Seebeck coefficient against doping and temperature", "of": {"carriers": "holes"}, "method": {"name": "Boltzmann equation at a constant relaxation time, on HSE06's bands with spin–orbit coupling, as our own script fitted them to its levels and r²SCAN's", "program": "The DFT code and BoltzTraP2 26.3.1", "known_error": "In our tests on 16 doped crystals with gaps under 1 eV in r²SCAN, it missed 66 measured coefficients by 20 μV/K in the median, and nine in ten by under 70."}, "notes": ["BoltzTraP2 interpolated the bands from 681 k-points that symmetry leaves distinct, and misses further points near the edges by about 2 meV.", "Each mass is that of one parabolic band with as many holes and the same conductivity or Seebeck coefficient.", "The values without an axis are for grains of all orientations side by side. In so low a symmetry the axes are the conductivity's principal ones, which are found anew at each doping and temperature.", "While one sign of carrier conducts, the coefficient depends on how the relaxation time changes with energy, and not on its length. The second set of values has scattering in proportion to the density of states, which in doped crystals missed measurements by more, nearly always falling short, and sometimes had the wrong sign.", "Doping only moves the Fermi level in the static crystal's bands, which is crude at 10²¹ per cm³. Phonon drag and polarons are left out, and whether the crystal can be so doped or so heated isn't calculated.", "The remaining notes are on the crystal's structure and ground state.", "r²SCAN puts Cu's and Ag's filled d levels too high, so such a compound's gap is typically 0.6 to 1.1 eV too narrow, and can close."], "caution": "Some of these results are doubtful; see the notes after them.", "structure": {"cell": {"a": 5.484, "b": 5.479, "c": 6.722, "alpha": 114.16, "beta": 114.22, "gamma": 89.84}, "sites": [["Cu", "1a", 0, 0, 0], ["Cu", "1a", 0.2061, 0.736, 0.4715], ["Zn", "1a", 0.4732, 0.5179, 0.9916], ["Sn", "1a", 0.7311, 0.2601, 0.4845], ["Se", "1a", 0.5979, 0.1151, 0.7468], ["S", "1a", 0.1143, 0.6496, 0.7428], ["S", "1a", 0.3364, 0.3847, 0.2277], ["S", "1a", 0.8604, 0.8702, 0.2272]], "relaxed_in": "r²SCAN", "starting_structure": "a calculated one from the Materials Project"}, "values": {"net_doping_per_cm3": [1e+18, 1e+19, 1e+20, 1e+21], "seebeck_coefficient_microvolt_per_K": {"300 K": [528, 337, 176, 63], "600 K": [660, 463, 274, 116], "900 K": [719, 527, 332, 155]}, "seebeck_coefficient_with_scattering_by_density_of_states_microvolt_per_K": {"300 K": [408, 220, 90, 32], "600 K": [552, 356, 180, 63], "900 K": [496, 432, 244, 92]}, "seebeck_coefficient_by_axis_microvolt_per_K": {"best conducting": {"300 K": [502, 311, 155, 55], "600 K": [635, 438, 252, 106], "900 K": [701, 507, 314, 145]}, "second": {"300 K": [558, 366, 196, 67], "600 K": [681, 483, 290, 122], "900 K": [733, 541, 344, 162]}, "third": {"300 K": [573, 378, 200, 68], "600 K": [684, 487, 294, 123], "900 K": [733, 542, 345, 161]}}, "conductivity_over_relaxation_time_1e18_per_ohm_m_s": {"300 K": [0.041, 0.41, 3.8, 34], "600 K": [0.037, 0.37, 3.6, 33], "900 K": [0.034, 0.34, 3.4, 31]}, "conductivity_over_relaxation_time_by_axis_1e18_per_ohm_m_s": {"best conducting": {"300 K": [0.073, 0.7, 5.9, 40], "600 K": [0.052, 0.52, 4.9, 38], "900 K": [0.043, 0.43, 4.2, 35]}, "second": {"300 K": [0.027, 0.27, 3.0, 32], "600 K": [0.03, 0.3, 3.1, 31], "900 K": [0.03, 0.3, 3.0, 29]}, "third": {"300 K": [0.024, 0.25, 2.7, 31], "600 K": [0.028, 0.29, 2.9, 30], "900 K": [0.029, 0.29, 2.9, 28]}}, "undoped_seebeck_coefficient_microvolt_per_K": {"600 K": -570, "900 K": -343}, "undoped_seebeck_coefficient_with_scattering_by_density_of_states_microvolt_per_K": {"600 K": -964, "900 K": -635}, "undoped_seebeck_coefficient_by_axis_microvolt_per_K": {"best conducting": {"600 K": -444, "900 K": -291}, "second": {"600 K": -667, "900 K": -396}, "third": {"600 K": -621, "900 K": -346}}, "undoped_conductivity_over_relaxation_time_1e18_per_ohm_m_s": {"600 K": 5.5e-05, "900 K": 0.0047}, "undoped_conductivity_over_relaxation_time_by_axis_1e18_per_ohm_m_s": {"best conducting": {"600 K": 6.1e-05, "900 K": 0.005}, "second": {"600 K": 5.4e-05, "900 K": 0.0046}, "third": {"600 K": 5.1e-05, "900 K": 0.0043}}, "undoped_carriers_of_each_sign_per_cm3": {"600 K": 310000000000000.0, "900 K": 3e+16}, "fermi_level_below_the_valence_band_top_eV": {"300 K": [-0.08, -0.02, 0.06, 0.21], "600 K": [-0.24, -0.12, 0.01, 0.19], "900 K": [-0.43, -0.25, -0.07, 0.16]}, "conductivity_mass_in_electron_masses": {"300 K": [0.68, 0.69, 0.73, 0.82], "600 K": [0.76, 0.76, 0.78, 0.85], "900 K": [0.83, 0.83, 0.84, 0.91]}, "seebeck_mass_in_electron_masses": {"300 K": [1.3, 1.4, 1.7, 2.1], "600 K": [1.8, 1.8, 1.9, 2.2], "900 K": [2.0, 2.0, 2.0, 2.1]}, "highest_power_factor_over_relaxation_time_1e10_W_per_m_K2_s": {"300 K": 15, "600 K": 45, "900 K": 75}, "doping_at_that_power_factor_per_cm3": {"300 K": 4e+20, "600 K": 8e+20, "900 K": 1e+21}, "seebeck_coefficient_at_that_power_factor_microvolt_per_K": {"300 K": 98, "600 K": 127, "900 K": 155}, "with_a_coefficient_of_at_least_100_microvolt_per_K": {"highest_power_factor_over_relaxation_time_1e10_W_per_m_K2_s": {"300 K": 15}, "doping_at_that_power_factor_per_cm3": {"300 K": 4e+20}, "seebeck_coefficient_at_that_power_factor_microvolt_per_K": {"300 K": 102}}, "gap_of_these_bands_eV": 1.16}, "ground_state": {"method": "r²SCAN", "program": "dft", "energy_above_hull_meV_per_atom": 13, "magnetic_order": "none"}, "notes_on_the_results": {"notes": ["The bands are r²SCAN's, corrected by a fit to HSE06's own levels at 48 k-points. Near the edges the fit misses a point that is left out of it by about 6 meV, on average.", "The bands have a gap of 1.16 eV, against a gap of 0.37 eV in r²SCAN with spin–orbit coupling.", "Within 0.3 eV of their top, the valence bands have maxima at Γ (one valley), at Γ (one valley, 0.05 eV lower) and at Γ (one valley, 0.10 eV lower).", "At 900 K and light doping, the undoped crystal's own electrons and holes shrink the second set's values, which then hang on the gap.", "The undoped values hang on the gap, and the coefficient above all on the assumption that electrons and holes have the same relaxation time. At 600 and 900 K they hold only for a perfect crystal, since a real one's defects can outnumber so few carriers. At 600 K the coefficient can be tens of μV/K off, since the sums count no state over 18 kT from the Fermi level. At 300 K the gap is too wide for the sums to give them.", "The highest power factor is sought among the dopings of 10¹⁷ to 10²¹ per cm³ that give the coefficient the carriers' own sign, and leave the Fermi level within 0.5 eV of the gap. At 900 K it is still rising at one of those limits. At 300 K its coefficient is under 100 μV/K in size, so the carriers' own conduction of heat would leave a poor thermoelectric."]}, "run_times": {"this_property": ["r²SCAN+SOC single point with band energies, 8 runs (8 atoms, 150 k-points): from 28 s (bands at 18 k-points) to 60 s (bands at 135 k-points) on 16 vCPUs (AMD EPYC), summing to 6.1 min.", "Gaussian-process model of a hybrid's correction to the bands, 3 runs: 4 to 6 s each on 4 vCPUs (Intel Xeon), summing to 15 s.", "HSE06+SOC single point with band energies, 2 runs (8 atoms, 3×3×3 k-mesh, light settings): 2.5 min (bands at 15 k-points) and 3.7 min (bands at 19 k-points) on 16 vCPUs (AMD EPYC).", "BoltzTraP2, band interpolation and Boltzmann transport (8 atoms, 10 bands, 681 irreducible k-points): 13 s on 4 vCPUs (Intel Xeon).", "BoltzTraP2, band interpolation and search for valleys (8 atoms, 10 bands, 681 irreducible k-points): 10 s on 4 vCPUs (Intel Xeon).", "Together these used 3.3 vCPU-hours."]}}